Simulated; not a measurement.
{"material": "amorphous SiO₂/largely crystalline HfO₂ with an oxide layer of 50% Mg and 50% V, at 3.6×10¹⁴ cations/cm²", "family": "thinner and thicker dipole layers between amorphous silica and largely crystalline hafnia", "design": {"dopant": "V", "codopant": "Mg", "share": 50, "cations": 4}, "added_cations_1e14_per_cm2": {"Mg": 1.81, "V": 1.81}, "method": "Learned potentials made this structure. NEP89 quenched the two films, and PET-MAD relaxed them, and then, with every mass set to 25 u, melted the middle of the stack at 5000 K, held it at 3200 K for 4.5 ps, cooled it to 1400 K in 9 ps and then to 100 K, and relaxed it. r²SCAN at 500 eV (PAW, Γ point, dipole correction) then relaxed it for up to 12 steps, towards 0.12 eV/Å. Atoms tagged 0 stayed where the potentials put them, and those tagged 2 moved as one body. The undoped stacks' and crystalline oxides' values were calculated beforehand in the DFT code, with the same PAW files. A threshold shift is the vacuum step of a blank, which is the same stack with a layer of HfO₂, less this stack's. The blank's layer has as many cations as this one. What HSE06 adds to the blank is taken from a blank with eight. No cell was tested for whether bonds still join the silica to the hafnia.", "check_against_measurements": "At this dose the method failed its check. With La, Al and Y, mean shifts from the blank were 0.165 V off, where predicting no shift gives 0.166, though the three came out in the measured order. From the stack with no layer, which wasn't the check's zero, they were 0.05 V off. The measured values were interpolated or scaled from other doses, and the other elements and quantities are unchecked at this one. Measured with Mg alone, in other stacks: −0.2 V (Ritzenthaler et al., ICICDT 2015) and −0.5 V (Sato et al., VLSI Symposium 2008), both at unknown doses. No measured shift was compared for V.", "limits": "There is no silicon channel, gate metal or fixed charge, and the layer was put at the interface by hand. The potentials have no explicit long-range electrostatics. PET-MAD's energies favour large dipoles more than r²SCAN's do, so it probably exaggerates differences between layers. The slab's free faces can set its gap. The melt's height is fixed by an assumed volume for each oxide, which the added thickness mostly repeats.", "note": "This is one small glass. Its step scatters from glass to glass by 0.6 to 1.2 V, depending on the layer, so only the mean of many is a prediction. A state's shares are as the DFT code divides it among the atoms, and another division would give other shares.", "zero_of_the_shifts": "The blank only adds HfO₂ to HfO₂, which should shift nothing, yet its vacuum step lies 0.21 ± 0.05 V from that of the stack with no layer, for an unknown cause. So the zero of these shifts is unsure by about that much, and those from the blank were mostly more negative than the measured ones. This layer's mean shift is negative from the blank and positive from the stack with no layer, so the calculation doesn't show which way it moves a threshold.", "threshold_shift_of_all_cells_V": {"mean": -0.188, "standard_error": 0.069, "cells": 125, "mean_from_the_stack_with_no_layer": 0.022}, "r2SCAN": {"vacuum_step_hafnia_less_silica_eV": -1.421, "slab_gap_eV": 2.825, "highest_filled_state_shares": {"Si": 0.0, "O": 0.96, "Hf": 0.01, "V": 0.02, "Mg": 0.01}, "lowest_empty_state_shares": {"Si": 0.0, "O": 0.28, "Hf": 0.03, "V": 0.68, "Mg": 0.0}, "threshold_shift_V": -0.519, "largest_force_left_eV_per_angstrom": 0.068, "dopants": {"Mg": {"effective_coordination_number": 4.79, "oxygen_bond_angstrom": 2.06, "share_of_its_oxygens_on_Si": 0.1, "share_of_its_oxygens_on_Hf": 0.8}, "V": {"effective_coordination_number": 3.71, "oxygen_bond_angstrom": 1.711, "share_of_its_oxygens_on_Si": 0.12, "share_of_its_oxygens_on_Hf": 0.62}}, "Si_O_Si_bridges": 46, "oxygens_on_one_Si": 4, "O_O_bonds": 0}, "structure_from_the_learned_potentials": {"cell_angstrom": [10.5, 10.5, 28.0], "elements": "Si O O Si O O O O O O O O O O Si O O O O Si O Si O Si O O O Si O O Si O Si Si O O O O O Si O O Si Si Si Si Si O O O O O O Si Si O O O Si Si Si Si O O O O O O Si Si O O O O O Hf O O Hf Hf O O O Hf Hf O Hf O Hf O O Hf O O O O O O O O O O Hf Hf O Hf O Hf Hf Hf O O Hf O O O O O O O O Hf O O O O O O Hf O O Hf O Hf Hf O Hf O Hf Hf Hf O O O O O O V O O O Mg Mg O V", "tags": "01100000110010110111111101010010011001101110101111100110110000110000011012222112121222122211122222122121112111112111221112112121122211112221212211111111111", "positions_angstrom": [[5.218, 5.362, 8.089], [1.407, 6.281, 11.669], [8.171, 3.861, 9.434], [4.324, 3.213, 6.2], [1.137, 1.319, 6.016], [6.629, 0.207, 6.218], [0.399, 10.289, 8.17], [4.559, 6.758, 7.53], [2.598, 4.682, 9.856], [2.411, 1.653, 13.291], [2.836, 3.386, 5.558], [2.194, 7.564, 6.746], [0.89, 8.145, 9.958], [7.838, 1.337, 8.336], [1.702, 3.376, 9.422], [9.631, 6.115, 10.179], [4.456, 1.588, 6.329], [9.159, 9.365, 9.986], [6.553, 6.662, 11.578], [9.4, 1.684, 12.004], [5.489, 5.293, 9.65], [4.522, 9.694, 9.566], [3.899, 10.24, 11.014], [6.586, 2.59, 12.095], [0.028, 6.51, 5.598], [9.466, 0.091, 12.502], [10.154, 7.907, 7.751], [0.206, 7.07, 10.976], [5.563, 3.87, 5.324], [4.366, 4.037, 7.623], [1.775, 2.553, 12.162], [4.326, 9.26, 6.378], [7.028, 4.199, 6.026], [9.475, 4.813, 9.203], [9.889, 7.97, 12.076], [3.38, 8.829, 8.742], [7.637, 2.713, 6.234], [5.718, 8.684, 10.038], [5.756, 1.662, 13.07], [1.472, 2.885, 6.295], [4.059, 5.863, 11.717], [7.46, 9.083, 11.984], [6.171, 8.226, 11.533], [0.607, 7.782, 6.428], [2.613, 5.245, 11.4], [0.201, 0.11, 6.549], [9.004, 9.258, 11.616], [6.057, 4.117, 12.02], [0.184, 2.494, 12.443], [8.126, 2.431, 12.626], [4.981, 8.501, 12.58], [1.792, 2.91, 7.886], [9.182, 0.542, 6.237], [5.559, 5.435, 11.252], [7.95, 2.25, 9.633], [9.522, 5.233, 7.647], [6.622, 2.059, 10.544], [2.017, 2.239, 10.556], [10.381, 8.952, 8.983], [7.81, 1.194, 6.734], [5.103, 0.162, 6.77], [3.623, 8.076, 7.317], [0.184, 3.851, 9.62], [9.235, 1.63, 10.407], [5.194, 0.178, 8.378], [0.514, 9.245, 5.714], [6.644, 5.122, 7.321], [0.252, 3.848, 5.822], [9.777, 5.136, 6.06], [3.78, 9.598, 12.576], [2.336, 4.043, 12.425], [8.309, 4.967, 5.338], [9.119, 4.261, 17.026], [5.488, 8.449, 20.851], [5.49, 5.73, 20.667], [1.992, 6.984, 22.248], [1.991, 5.73, 20.667], [5.687, 7.602, 17.226], [9.042, 5.642, 18.495], [5.486, 1.729, 22.24], [6.98, 2.323, 15.666], [3.737, 0.436, 22.605], [1.901, 7.74, 17.428], [7.238, 9.566, 21.137], [0.239, 4.321, 21.154], [1.986, 3.204, 20.858], [10.491, 8.391, 17.389], [7.235, 2.876, 22.674], [8.985, 1.729, 22.243], [8.988, 3.207, 20.862], [0.148, 1.833, 18.515], [2.579, 1.045, 15.164], [8.384, 4.362, 14.423], [7.237, 8.13, 22.671], [1.982, 0.48, 20.654], [8.992, 5.735, 20.673], [8.985, 0.482, 20.654], [1.99, 8.451, 20.85], [8.582, 7.415, 17.334], [0.236, 2.875, 22.676], [5.487, 0.478, 20.653], [2.022, 4.762, 17.041], [3.738, 4.319, 21.147], [1.981, 0.83, 18.487], [0.263, 4.556, 19.051], [3.753, 8.61, 17.385], [3.74, 8.132, 22.669], [1.95, 6.031, 18.594], [5.376, 5.838, 18.438], [3.615, 3.496, 17.174], [7.337, 9.971, 15.139], [3.724, 4.562, 19.028], [5.489, 6.982, 22.25], [2.291, 8.908, 12.767], [3.793, 9.843, 19.03], [3.833, 1.921, 18.533], [7.235, 0.434, 22.61], [3.742, 5.687, 22.622], [0.327, 9.797, 18.931], [2.93, 8.386, 15.282], [2.485, 10.268, 16.901], [3.739, 9.567, 21.133], [7.192, 5.049, 19.008], [4.273, 2.03, 15.728], [7.239, 5.687, 22.627], [7.279, 1.79, 18.509], [8.989, 8.453, 20.859], [4.085, 10.402, 14.011], [8.992, 0.77, 18.597], [5.489, 3.203, 20.855], [0.246, 5.688, 22.63], [1.985, 1.729, 22.241], [9.162, 10.027, 16.949], [5.552, 0.808, 18.613], [5.827, 0.902, 14.898], [7.222, 9.73, 18.877], [0.24, 9.569, 21.135], [0.234, 0.434, 22.61], [8.991, 6.986, 22.255], [7.2, 8.946, 16.94], [7.238, 4.321, 21.152], [0.07, 6.997, 18.808], [3.736, 2.876, 22.671], [0.243, 8.132, 22.669], [9.684, 2.114, 15.414], [0.916, 10.276, 14.765], [0.282, 7.864, 15.259], [8.441, 3.313, 15.606], [5.414, 10.221, 16.888], [3.769, 7.082, 18.77], [1.903, 2.213, 16.71], [9.318, 0.209, 15.009], [0.426, 3.422, 17.311], [5.126, 4.709, 16.869], [1.545, 8.675, 14.435]]}, "structure_after_r2SCAN": {"cell_angstrom": [10.5, 10.5, 28.0], "elements": "Si O O Si O O O O O O O O O O Si O O O O Si O Si O Si O O O Si O O Si O Si Si O O O O O Si O O Si Si Si Si Si O O O O O O Si Si O O O Si Si Si Si O O O O O O Si Si O O O O O Hf O O Hf Hf O O O Hf Hf O Hf O Hf O O Hf O O O O O O O O O O Hf Hf O Hf O Hf Hf Hf O O Hf O O O O O O O O Hf O O O O O O Hf O O Hf O Hf Hf O Hf O Hf Hf Hf O O O O O O V O O O Mg Mg O V", "tags": "01100000110010110111111101010010011001101110101111100110110000110000011012222112121222122211122222122121112111112111221112112121122211112221212211111111111", "positions_angstrom": [[5.218, 5.362, 8.089], [1.366, 6.226, 11.68], [8.156, 3.889, 9.427], [4.324, 3.213, 6.2], [1.137, 1.319, 6.016], [6.629, 0.207, 6.218], [0.399, 10.289, 8.17], [4.559, 6.758, 7.53], [2.59, 4.675, 9.855], [2.293, 1.493, 13.128], [2.836, 3.386, 5.558], [2.194, 7.564, 6.746], [0.887, 8.133, 9.954], [7.838, 1.337, 8.336], [1.679, 3.388, 9.405], [9.602, 6.144, 10.175], [4.456, 1.588, 6.329], [9.16, 9.372, 9.975], [6.562, 6.632, 11.554], [9.36, 1.706, 11.975], [5.467, 5.284, 9.651], [4.544, 9.68, 9.536], [3.927, 10.24, 10.959], [6.503, 2.562, 12.012], [0.028, 6.51, 5.598], [9.473, 0.106, 12.476], [10.154, 7.907, 7.751], [0.201, 7.063, 10.974], [5.563, 3.87, 5.324], [4.366, 4.037, 7.623], [1.712, 2.525, 12.095], [4.326, 9.26, 6.378], [7.028, 4.199, 6.026], [9.46, 4.837, 9.204], [9.91, 7.989, 12.079], [3.38, 8.829, 8.742], [7.637, 2.713, 6.234], [5.744, 8.659, 9.985], [5.638, 1.573, 12.888], [1.472, 2.885, 6.295], [4.034, 5.863, 11.718], [7.47, 9.069, 11.944], [6.194, 8.199, 11.478], [0.607, 7.782, 6.428], [2.598, 5.215, 11.404], [0.201, 0.11, 6.549], [9.013, 9.262, 11.598], [6.003, 4.099, 12.02], [0.119, 2.575, 12.38], [8.031, 2.362, 12.576], [4.994, 8.458, 12.508], [1.792, 2.91, 7.886], [9.182, 0.542, 6.237], [5.532, 5.427, 11.251], [7.927, 2.281, 9.604], [9.522, 5.233, 7.647], [6.564, 2.102, 10.451], [1.957, 2.218, 10.5], [10.381, 8.952, 8.983], [7.81, 1.194, 6.734], [5.103, 0.162, 6.77], [3.623, 8.076, 7.317], [0.172, 3.882, 9.615], [9.195, 1.642, 10.386], [5.194, 0.178, 8.378], [0.514, 9.245, 5.714], [6.644, 5.122, 7.321], [0.252, 3.848, 5.822], [9.777, 5.136, 6.06], [3.782, 9.537, 12.467], [2.363, 3.974, 12.402], [8.309, 4.967, 5.338], [9.177, 4.144, 16.765], [5.571, 8.32, 20.575], [5.572, 5.601, 20.39], [2.074, 6.856, 21.972], [2.073, 5.602, 20.39], [5.775, 7.477, 16.972], [9.109, 5.526, 18.23], [5.569, 1.6, 21.964], [7.027, 2.307, 15.345], [3.819, 0.307, 22.328], [1.973, 7.663, 17.229], [7.32, 9.438, 20.86], [0.321, 4.193, 20.878], [2.068, 3.075, 20.582], [10.559, 8.261, 17.134], [7.317, 2.748, 22.398], [9.068, 1.6, 21.966], [9.07, 3.079, 20.585], [0.196, 1.707, 18.263], [2.6, 0.928, 14.992], [8.565, 4.332, 14.17], [7.32, 8.002, 22.394], [2.064, 0.352, 20.377], [9.074, 5.607, 20.396], [9.067, 0.353, 20.377], [2.072, 8.322, 20.574], [8.642, 7.291, 17.086], [0.318, 2.747, 22.399], [5.569, 0.35, 20.376], [2.091, 4.666, 16.765], [3.82, 4.19, 20.87], [2.042, 0.718, 18.247], [0.336, 4.434, 18.773], [3.84, 8.476, 17.128], [3.822, 8.004, 22.393], [2.022, 5.92, 18.325], [5.466, 5.714, 18.149], [3.678, 3.403, 16.927], [7.399, 9.902, 14.9], [3.809, 4.436, 18.758], [5.571, 6.854, 21.973], [2.309, 8.821, 12.59], [3.891, 9.71, 18.769], [3.904, 1.803, 18.29], [7.317, 0.306, 22.333], [3.824, 5.559, 22.345], [0.398, 9.675, 18.668], [3.014, 8.182, 15.064], [2.587, 10.158, 16.676], [3.821, 9.439, 20.856], [7.268, 4.906, 18.734], [4.318, 1.922, 15.533], [7.322, 5.559, 22.35], [7.339, 1.646, 18.189], [9.072, 8.325, 20.582], [4.073, 10.32, 13.9], [9.054, 0.636, 18.326], [5.571, 3.074, 20.579], [0.329, 5.56, 22.354], [2.067, 1.6, 21.965], [9.23, 9.892, 16.686], [5.603, 0.681, 18.352], [5.87, 0.823, 14.71], [7.296, 9.598, 18.61], [0.322, 9.441, 20.858], [0.316, 0.306, 22.334], [9.074, 6.857, 21.979], [7.271, 8.821, 16.672], [7.32, 4.193, 20.876], [0.141, 6.868, 18.543], [3.818, 2.748, 22.394], [0.325, 8.003, 22.392], [9.746, 2.011, 15.171], [0.969, 10.066, 14.664], [0.361, 7.623, 15.051], [8.523, 3.242, 15.322], [5.483, 10.102, 16.624], [3.856, 6.942, 18.493], [1.951, 2.105, 16.511], [9.377, 0.107, 14.774], [0.478, 3.311, 17.057], [5.186, 4.604, 16.58], [1.604, 8.484, 14.257]]}, "run_times": ["melt and quench of 2 cells with the learned potential PET-MAD, 64 runs (155 atoms): 1,816 to 5,618 s each on 4 vCPUs (AMD EPYC, Intel Xeon).", "r²SCAN relaxation, 128 runs (155 atoms): 90 to 798 s each on 16 vCPUs (AMD EPYC, Intel Xeon).", "HSE06 single point, 4 runs (155 atoms): 434 to 780 s each on 16 vCPUs (AMD EPYC)."]}